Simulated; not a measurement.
{"formula": "La2CoS", "space_group": "Cmcm", "property": "Bader charges", "method": {"name": "r²SCAN+rVV10, with Bader's analysis of the density", "program": "our DFT code", "known_error": "In our tests on over 100 crystals, our DFT code's and VASP's mean charges of an element differed by 0.01 e in the median, and by about 0.3 e at most, in perchlorates, where our DFT code's match a calculation with all the electrons."}, "notes": ["Sites are numbered by element in the order of the structure's list, and are given only where an element's atoms differ by 0.05 e or more.", "A Bader charge is not an oxidation state: in a salt it's usually smaller, and in an alloy it also counts how the atoms share the space.", "Our own script averages the atoms' charges, and gives any maximum of the density on a bond between two like atoms of a non-metal or metalloid to those atoms.", "Electrons between the atoms, as in an electride, count as an atom's unless the density has a maximum there.", "The remaining notes are on the crystal's structure and ground state.", "r²SCAN+rVV10 can give a metal moments that are too large, or that the real one lacks, and can choose the wrong order."], "structure": {"cell": {"a": 4.146, "b": 24.284, "c": 4.063}, "sites": [["La", "4c", 0, 0.0667, 0.25], ["La", "4c", 0, 0.3099, 0.25], ["Co", "4c", 0, 0.4786, 0.25], ["S", "4c", 0, 0.1899, 0.25]], "relaxed_in": "r²SCAN+rVV10", "starting_structure": "a calculated one from the Alexandria database"}, "values": {"mean_charges_e": {"La": 1.36, "Co": -1.13, "S": -1.59}, "charges_of_unlike_sites_e": {"La1": 1.24, "La2": 1.48}, "mean_basin_volumes_Å3": {"La": 25.2, "Co": 24.0, "S": 27.9}}, "ground_state": {"method": "r²SCAN+rVV10", "program": "our DFT code", "energy_above_hull_meV_per_atom": 80, "magnetic_order": "antiferromagnetic"}, "run_times": {"this_property": ["Our DFT code, r²SCAN+rVV10 single point with Bader charges (16 atoms, 216 k-points, spin-polarised): 1.7 min on 16 vCPUs (Intel Xeon)."]}}